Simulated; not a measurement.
{"formula": "Bi2ZnCrO6", "space_group": "Cm", "property": "orbital make-up of the electronic states", "method": {"name": "r²SCAN+U (U = 1 eV on Cr), with Löwdin's projections of the states", "program": "our DFT code", "known_error": "In our tests on eleven compounds of Cr to Ni, VASP's U, which acts on other orbitals than our DFT code's, gave the d states 1 to 9 points more of the valence edge, in one made the lowest empty state another band's, and moved the d states' centre up by up to 0.4 eV and the anion's p down by up to 0.6 in the five where those were compared, while another choice of orbitals often changes a share by 10 to 60% of itself."}, "notes": ["Our DFT code projects the states on free atoms' orbitals, made orthogonal by Löwdin's method, and our own script averages over energy, so counts and shares are approximate.", "A shell's centre is the mean energy of the middle 80% of its filled states, over all its element's atoms, and its marks are the means around their 10% and 90% points. Its count includes its share of the bonds, so a formally empty shell has one too.", "What a shell has below the lowest energy that is counted, as in the 2s bands of N, O and F, is left out, so its count can be short.", "In our tests against measurement (in arXiv:1505.05245 and arXiv:2007.11150), r²SCAN put the d states of Zn and Cd 1.6 to 3.2 eV too high.", "Energies are from the valence-band top, and states are counted down to −12 eV, or −17 for Bi 6s and Zn 3d. A shell may have gaps between its marks, so its centre is a mean and needn't be a level. Weight in a distant band can pull a mark far out, and the centre too.", "The U lowers the filled states of the shell that it acts on and raises the empty ones, so these figures depend on its size.", "The shares of the highest filled and the lowest empty state are means over any states that are degenerate with them. Those within 0.3 eV can differ, since a flatter band nearby can outweigh that state.", "The rest of the states lies in shells that aren't named, such as most elements' outer s, or in no orbital, as between the atoms. Most metals' empty p shells aren't projected on, so their neighbours' counts and shares take in part of that weight.", "These states are calculated without spin–orbit coupling, which would split Bi 6p.", "The remaining notes are on the crystal's structure and ground state.", "In our tests on oxides, the gap in r²SCAN with a U missed measured ones by 0.5 eV on average, and was about as often too wide as too narrow.", "r²SCAN+U can choose the wrong magnetic order, or give one to a crystal that really has none."], "caution": "The crystal's structure or ground state is in some doubt; see the notes after the results.", "structure": {"cell": {"a": 7.491, "b": 7.745, "c": 5.676, "beta": 128.7}, "sites": [["Bi", "4b", 0, 0.2286, 0], ["Zn", "2a", 0.4852, 0, 0.4655], ["Cr", "2a", 0.9248, 0, 0.3808], ["O", "2a", 0.0972, 0, 0.7745], ["O", "2a", 0.1541, 0, 0.321], ["O", "2a", 0.638, 0, 0.2645], ["O", "2a", 0.7406, 0, 0.8858], ["O", "4b", 0.3993, 0.2484, 0.307]], "relaxed_in": "r²SCAN+U (U = 1 eV on Cr)", "starting_structure": "a calculated one from the Alexandria database"}, "values": {"filled_shells": {"Bi 6s": {"electrons_per_atom": 1.8, "centre_eV": -8.96, "lower_mark_eV": -10.5, "upper_mark_eV": -2.1}, "Bi 6p": {"electrons_per_atom": 1.4, "centre_eV": -4.08, "lower_mark_eV": -6.1, "upper_mark_eV": -1.4}, "Zn 3d": {"electrons_per_atom": 9.9, "centre_eV": -5.14, "lower_mark_eV": -6.1, "upper_mark_eV": -2.9}, "Cr 3d": {"electrons_per_atom": 4.0, "centre_eV": -3.23, "lower_mark_eV": -5.9, "upper_mark_eV": -0.3}, "O 2p": {"electrons_per_atom": 5.0, "centre_eV": -3.32, "lower_mark_eV": -6.1, "upper_mark_eV": -1.2}}, "shares_within_0.3_eV_of_the_valence_band_top_percent": {"O 2p": 49, "Cr 3d": 39, "Bi 6p": 4, "Bi 6s": 3, "Zn 3d": 1, "the rest": 3}, "shares_within_0.3_eV_of_the_conduction_band_bottom_percent": {"Cr 3d": 58, "O 2p": 33, "Bi 6p": 3, "Zn 3d": 1, "the rest": 5}, "shares_of_the_highest_filled_state_percent": {"O 2p": 53, "Cr 3d": 35, "Bi 6s": 5, "Bi 6p": 4, "the rest": 3}, "shares_of_the_lowest_empty_state_percent": {"Cr 3d": 59, "O 2p": 30, "Bi 6p": 5, "Zn 3d": 1, "the rest": 5}}, "ground_state": {"method": "r²SCAN+U", "program": "our DFT code", "energy_above_hull_meV_per_atom": 88, "magnetic_order": "antiferromagnetic"}, "notes_on_the_results": {"notes": ["The remaining notes are on the crystal's structure and ground state.", "The electrons with a U may settle in several states, and this is the lowest that a search found in this cell."]}, "run_times": {"this_property": ["Our DFT code, r²SCAN+U single point with density of states (20 atoms, 100 k-points, 800-point k-mesh for the density of states, spin-polarised): 2.2 min on 16 vCPUs (AMD EPYC)."]}}